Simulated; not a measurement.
{"material": "amorphous SiO₂/largely crystalline HfO₂ with an oxide layer of 75% La and 25% Rb", "family": "dipole layers between amorphous silica and largely crystalline hafnia", "design": {"dopant": "Rb", "codopant": "La", "share": 75}, "added_cations_1e14_per_cm2": {"La": 5.44, "Rb": 1.81}, "method": "Learned potentials made this structure. NEP89 quenched the two films, and PET-MAD relaxed them, and then, with every mass set to 25 u, melted the middle of the stack at 5000 K, held it at 3200 K for 4.5 ps, cooled it to 1400 K in 9 ps and then to 100 K, and relaxed it. r²SCAN at 500 eV (PAW, Γ point, dipole correction) then relaxed it for up to 12 steps, towards 0.12 eV/Å. Atoms tagged 0 stayed where the potentials put them, and those tagged 2 moved as one body. The undoped stacks' and crystalline oxides' values were calculated beforehand in the DFT code, with the same PAW files. A threshold shift is the vacuum step of a blank, which is the same stack with a layer of HfO₂, less this stack's.", "check_against_measurements": "This method missed its check: for six elements, differences between mean shifts were 0.32 V off, where 0.25 was allowed and predicting no change gives 0.44. That supports a large change's direction, and not its size. The other quantities are unchecked. No measured shift was compared for Rb.", "limits": "There is no silicon channel, gate metal or fixed charge, and the layer was put at the interface by hand. The potentials have no explicit long-range electrostatics. PET-MAD's energies favour large dipoles more than r²SCAN's do, so it probably exaggerates differences between layers. The slab's free faces can set its gap. The melt's height is fixed by an assumed volume for each oxide, which the added thickness mostly repeats.", "note": "This is one small glass. Its step scatters from glass to glass by 0.6 to 1.2 V, depending on the layer, so only the mean of many is a prediction. A state's shares are as the DFT code divides it among the atoms, and another division would give other shares.", "zero_of_the_shifts": "The blank only adds HfO₂ to HfO₂, which should shift nothing, yet its vacuum step lies 0.26 ± 0.05 V from that of the stack with no layer, for an unknown cause. So the zero of these shifts is unsure by about that much, and those from the blank were mostly more negative than the measured ones.", "threshold_shift_of_all_cells_V": {"mean": -1.153, "standard_error": 0.085, "cells": 126, "mean_from_the_stack_with_no_layer": -0.885}, "r2SCAN": {"vacuum_step_hafnia_less_silica_eV": -0.159, "slab_gap_eV": 4.136, "highest_filled_state_shares": {"O": 0.95, "Si": 0.0, "Hf": 0.05, "La": 0.0, "Rb": 0.0}, "lowest_empty_state_shares": {"O": 0.6, "Si": 0.35, "Hf": 0.0, "La": 0.05, "Rb": 0.01}, "threshold_shift_V": -0.806, "largest_force_left_eV_per_angstrom": 0.109, "dopants": {"La": {"effective_coordination_number": 5.24, "oxygen_bond_angstrom": 2.439, "share_of_its_oxygens_on_Si": 0.46, "share_of_its_oxygens_on_Hf": 0.62}, "Rb": {"effective_coordination_number": 7.88, "oxygen_bond_angstrom": 3.045, "share_of_its_oxygens_on_Si": 0.72, "share_of_its_oxygens_on_Hf": 0.33}}, "Si_O_Si_bridges": 41, "oxygens_on_one_Si": 14, "O_O_bonds": 0}, "HSE06_on_that_structure": {"vacuum_step_hafnia_less_silica_eV": -0.228, "slab_gap_eV": 5.095}, "structure_from_the_learned_potentials": {"cell_angstrom": [10.5, 10.5, 29.0], "elements": "O Si Si Si O O O Si O O O O O O O Si O O Si Si O O Si O O Si O O Si O Si O Si O Si O O O Si O O O O O Si Si O O O Si O O O O Si O O Si O O O O O Si O Si O Si Si Si O O O O Hf O O O Hf Hf O Hf O Hf Hf O O Hf O O O O Hf O O O O Hf Hf O O O Hf O O Hf O O O O Hf O Hf Hf O O Hf Hf Hf O O O O O O O O O Hf O O Hf Hf Hf Hf O O O O Hf O O O O La O O La O O O O La O O La O La Rb O Rb La", "tags": "000101011001010100111011011100010111100000010000100101010111101011000101121212111112222212121112122222221121222112121211212212111121221211222111111111111111111111", "positions_angstrom": [[7.743, 0.365, 5.399], [9.655, 6.299, 8.018], [7.18, 1.645, 6.274], [9.409, 7.775, 13.24], [1.966, 5.513, 5.602], [2.792, 4.023, 9.54], [10.245, 7.582, 7.233], [2.816, 9.62, 10.087], [2.631, 0.739, 10.353], [6.762, 8.245, 5.205], [7.498, 1.3, 7.852], [1.662, 1.613, 15.29], [8.402, 5.485, 7.368], [4.737, 4.335, 13.938], [0.429, 5.288, 7.94], [3.866, 0.317, 18.429], [3.124, 0.401, 6.626], [3.268, 7.054, 7.364], [0.569, 9.93, 11.848], [1.812, 4.169, 10.821], [6.36, 7.613, 10.97], [9.973, 4.476, 5.648], [5.421, 6.274, 10.911], [4.329, 6.478, 12.151], [5.882, 6.712, 7.192], [9.648, 5.601, 10.937], [0.032, 0.333, 10.611], [6.943, 10.018, 9.989], [1.796, 0.036, 7.496], [5.55, 1.588, 6.075], [4.544, 6.226, 7.95], [1.817, 8.988, 11.266], [3.195, 3.532, 8.042], [9.317, 6.493, 9.59], [2.058, 0.412, 14.284], [1.09, 0.481, 12.952], [8.91, 4.253, 11.29], [1.057, 1.199, 8.39], [6.973, 10.341, 8.401], [4.412, 6.795, 5.066], [4.245, 4.676, 7.568], [9.366, 8.758, 5.214], [4.045, 2.17, 8.151], [6.094, 4.878, 11.182], [7.913, 9.271, 5.794], [8.308, 4.665, 5.97], [7.144, 5.593, 5.167], [2.264, 9.379, 8.541], [2.768, 4.267, 12.147], [2.872, 6.86, 5.786], [5.365, 10.351, 8.043], [4.6, 6.415, 9.528], [7.734, 9.245, 7.443], [4.337, 9.231, 10.458], [6.051, 6.814, 5.58], [0.977, 2.773, 10.723], [7.751, 3.126, 5.944], [5.931, 9.181, 11.006], [9.796, 9.131, 12.41], [6.38, 4.19, 20.296], [9.208, 6.561, 12.21], [1.903, 3.441, 7.03], [5.926, 9.75, 12.496], [0.908, 4.65, 6.507], [0.791, 5.405, 10.906], [3.696, 5.254, 13.111], [0.64, 10.018, 6.525], [0.274, 8.526, 6.034], [4.538, 0.976, 7.193], [1.135, 1.357, 9.999], [1.712, 7.989, 5.396], [0.01, 7.393, 14.32], [6.844, 1.18, 16.215], [2.265, 5.782, 22.113], [5.338, 2.608, 19.51], [10.238, 2.287, 21.906], [3.958, 6.724, 18.54], [2.266, 9.283, 22.116], [2.301, 3.679, 18.59], [5.251, 5.791, 19.768], [3.352, 1.798, 18.998], [10.402, 5.631, 19.784], [6.29, 7.47, 20.269], [3.731, 9.281, 23.513], [6.396, 0.538, 22.412], [7.511, 2.29, 22.114], [4.983, 5.788, 21.929], [6.396, 7.536, 22.412], [7.429, 5.378, 15.304], [5.026, 0.535, 23.886], [1.077, 7.621, 20.262], [7.842, 4.038, 23.93], [10.153, 9.26, 19.79], [6.566, 6.075, 17.968], [0.693, 2.528, 18.051], [7.508, 9.288, 22.117], [8.02, 8.161, 14.015], [3.731, 2.281, 23.514], [8.988, 2.287, 23.494], [10.28, 7.537, 23.861], [7.84, 0.54, 23.929], [10.237, 5.786, 21.906], [3.73, 5.782, 23.511], [4.983, 9.287, 21.93], [8.214, 9.598, 19.396], [9.859, 2.288, 19.632], [2.583, 7.531, 23.93], [9.248, 1.044, 18.012], [2.583, 4.032, 23.929], [5.027, 7.533, 23.887], [1.151, 0.532, 22.394], [5.517, 3.25, 17.627], [10.423, 1.493, 16.406], [1.151, 4.032, 22.392], [3.157, 9.499, 18.977], [2.583, 0.531, 23.934], [7.266, 0.377, 18.008], [8.988, 5.786, 23.494], [2.256, 7.777, 18.563], [9.172, 4.238, 19.045], [10.282, 4.033, 23.862], [9.078, 7.439, 16.75], [10.279, 0.536, 23.862], [5.027, 4.035, 23.888], [6.921, 8.911, 17.173], [4.984, 2.288, 21.931], [3.903, 4.21, 19.704], [2.911, 6.196, 14.157], [7.53, 7.737, 18.722], [0.408, 0.578, 20.223], [2.266, 2.28, 22.116], [7.321, 7.311, 15.698], [1.151, 7.533, 22.392], [8.987, 9.286, 23.494], [0.314, 8.446, 16.04], [7.51, 5.787, 22.115], [3.947, 0.378, 16.833], [0.9, 3.813, 20.294], [7.841, 7.536, 23.928], [6.396, 4.037, 22.412], [10.236, 9.286, 21.906], [5.427, 0.478, 19.046], [7.427, 2.04, 19.266], [9.849, 10.231, 15.568], [7.732, 0.395, 14.212], [1.409, 5.619, 18.501], [6.914, 2.168, 13.375], [7.361, 4.309, 13.048], [2.054, 7.417, 16.598], [9.202, 7.232, 19.612], [3.622, 0.564, 13.863], [0.571, 9.035, 18.026], [4.445, 2.177, 15.63], [9.253, 2.756, 15.586], [5.346, 7.591, 15.199], [7.695, 3.876, 17.212], [2.96, 3.896, 16.721], [4.025, 5.927, 16.28], [0.636, 4.789, 14.942], [1.91, 9.397, 14.845], [4.917, 2.092, 11.369], [3.966, 8.57, 13.732]]}, "structure_after_r2SCAN": {"cell_angstrom": [10.5, 10.5, 29.0], "elements": "O Si Si Si O O O Si O O O O O O O Si O O Si Si O O Si O O Si O O Si O Si O Si O Si O O O Si O O O O O Si Si O O O Si O O O O Si O O Si O O O O O Si O Si O Si Si Si O O O O Hf O O O Hf Hf O Hf O Hf Hf O O Hf O O O O Hf O O O O Hf Hf O O O Hf O O Hf O O O O Hf O Hf Hf O O Hf Hf Hf O O O O O O O O O Hf O O Hf Hf Hf Hf O O O O Hf O O O O La O O La O O O O La O O La O La Rb O Rb La", "tags": "000101011001010100111011011100010111100000010000100101010111101011000101121212111112222212121112122222221121222112121211212212111121221211222111111111111111111111", "positions_angstrom": [[7.743, 0.365, 5.399], [9.655, 6.299, 8.018], [7.18, 1.645, 6.274], [9.42, 7.601, 13.116], [1.966, 5.513, 5.602], [2.749, 4.0, 9.52], [10.245, 7.582, 7.233], [2.845, 9.582, 10.081], [2.621, 0.69, 10.358], [6.762, 8.245, 5.205], [7.498, 1.3, 7.852], [1.729, 1.51, 15.092], [8.402, 5.485, 7.368], [4.827, 4.267, 13.778], [0.429, 5.288, 7.94], [4.018, 0.09, 18.072], [3.124, 0.401, 6.626], [3.268, 7.054, 7.364], [0.535, 9.777, 11.725], [1.783, 4.11, 10.812], [6.404, 7.587, 10.888], [9.973, 4.476, 5.648], [5.458, 6.258, 10.858], [4.37, 6.442, 12.088], [5.882, 6.712, 7.192], [9.593, 5.467, 10.869], [0.015, 0.226, 10.512], [6.96, 10.02, 9.982], [1.796, 0.036, 7.496], [5.55, 1.588, 6.075], [4.544, 6.226, 7.95], [1.831, 8.89, 11.189], [3.195, 3.532, 8.042], [9.31, 6.466, 9.582], [2.074, 0.315, 14.076], [0.969, 0.342, 12.853], [8.88, 4.08, 11.079], [1.057, 1.199, 8.39], [6.973, 10.341, 8.401], [4.412, 6.795, 5.066], [4.245, 4.676, 7.568], [9.366, 8.758, 5.214], [4.045, 2.17, 8.151], [6.126, 4.854, 11.073], [7.913, 9.271, 5.794], [8.308, 4.665, 5.97], [7.144, 5.593, 5.167], [2.264, 9.379, 8.541], [2.779, 4.221, 12.097], [2.872, 6.86, 5.786], [5.365, 10.351, 8.043], [4.577, 6.431, 9.514], [7.734, 9.245, 7.443], [4.376, 9.23, 10.446], [6.051, 6.814, 5.58], [0.974, 2.697, 10.754], [7.751, 3.126, 5.944], [5.965, 9.146, 10.994], [9.782, 8.894, 12.182], [6.555, 3.953, 20.06], [9.086, 6.329, 12.182], [1.903, 3.441, 7.03], [6.012, 9.674, 12.49], [0.908, 4.65, 6.507], [0.741, 5.324, 10.897], [3.749, 5.198, 13.016], [0.64, 10.018, 6.525], [0.274, 8.526, 6.034], [4.538, 0.976, 7.193], [1.124, 1.295, 10.002], [1.712, 7.989, 5.396], [0.096, 7.239, 14.12], [6.982, 0.919, 16.061], [2.511, 5.542, 21.89], [5.474, 2.358, 19.284], [10.484, 2.047, 21.684], [4.124, 6.498, 18.369], [2.512, 9.043, 21.893], [2.495, 3.454, 18.316], [5.439, 5.551, 19.568], [3.515, 1.576, 18.639], [10.618, 5.395, 19.56], [6.511, 7.214, 20.066], [3.977, 9.041, 23.29], [6.642, 0.298, 22.188], [7.757, 2.05, 21.891], [5.229, 5.548, 21.706], [6.642, 7.296, 22.189], [7.548, 5.169, 15.113], [5.272, 0.295, 23.663], [1.308, 7.368, 20.034], [8.088, 3.798, 23.707], [10.366, 9.004, 19.603], [6.752, 5.873, 17.732], [0.89, 2.305, 17.816], [7.754, 9.048, 21.894], [8.088, 8.048, 13.934], [3.977, 2.041, 23.29], [9.234, 2.047, 23.271], [10.526, 7.297, 23.638], [8.086, 0.3, 23.706], [10.483, 5.546, 21.683], [3.976, 5.542, 23.288], [5.229, 9.047, 21.707], [8.451, 9.373, 19.17], [10.14, 2.076, 19.445], [2.829, 7.291, 23.707], [9.332, 0.999, 17.826], [2.829, 3.792, 23.706], [5.273, 7.293, 23.664], [1.398, 0.292, 22.171], [5.674, 3.075, 17.382], [10.52, 1.307, 16.203], [1.397, 3.792, 22.169], [3.3, 9.303, 18.673], [2.829, 0.291, 23.711], [7.42, 0.126, 17.846], [9.234, 5.546, 23.271], [2.446, 7.561, 18.312], [9.373, 3.987, 18.869], [10.528, 3.793, 23.639], [9.231, 7.22, 16.599], [10.525, 0.296, 23.639], [5.273, 3.795, 23.665], [7.071, 8.682, 17.026], [5.23, 2.048, 21.708], [4.068, 3.981, 19.475], [2.989, 6.094, 14.101], [7.75, 7.5, 18.538], [0.633, 0.337, 19.985], [2.512, 2.04, 21.893], [7.441, 7.095, 15.585], [1.397, 7.293, 22.169], [9.233, 9.046, 23.271], [0.444, 8.26, 15.864], [7.756, 5.547, 21.892], [4.107, 0.11, 16.471], [1.141, 3.584, 20.065], [8.087, 7.296, 23.705], [6.642, 3.797, 22.189], [10.482, 9.046, 21.684], [5.543, 0.227, 18.736], [7.451, 1.766, 19.122], [9.925, 10.033, 15.451], [7.852, 0.27, 14.079], [1.56, 5.377, 18.207], [6.701, 2.055, 13.484], [7.364, 4.141, 12.933], [2.227, 7.265, 16.361], [9.41, 6.992, 19.446], [3.6, 0.448, 13.564], [0.722, 8.826, 17.821], [4.668, 1.989, 15.321], [9.327, 2.505, 15.315], [5.487, 7.382, 15.094], [7.857, 3.605, 17.051], [3.136, 3.662, 16.452], [4.254, 5.646, 16.128], [0.751, 4.639, 14.901], [1.949, 9.309, 14.685], [4.88, 2.023, 11.287], [4.021, 8.463, 13.805]]}, "run_times": ["melt and quench of 2 cells with the learned potential PET-MAD, 64 runs (162 atoms): 1,971 to 5,144 s each on 4 vCPUs (AMD EPYC, Intel Xeon).", "r²SCAN relaxation, 126 runs (162 atoms): 99 to 1,410 s each on 16 vCPUs (AMD EPYC, Intel Xeon).", "HSE06 single point, 4 runs (162 atoms): 381 to 1,614 s each on 16 vCPUs (AMD EPYC, Intel Xeon)."]}